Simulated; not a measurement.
{"formula": "Pb2TiO(SeO3)2ClF", "space_group": "P2_1", "property": "spin–orbit splittings at the band edges", "method": {"name": "r²SCAN with spin–orbit coupling", "program": "dft", "known_error": "In our tests on 11 semiconductors with no atom heavier than tellurium, r²SCAN's split-off energies were typically 5% under the measured ones (in Carrier and Wei, arXiv:cond-mat/0403409), while its gaps are usually too narrow, and its spin splittings have had only one test against measurement (Sakano et al., arXiv:1205.3005)."}, "notes": ["The bands, and so the gap, were made self-consistent with spin–orbit coupling, with no atom moved.", "Coordinates of k are in the reciprocal axes of the conventional cell.", "The remaining notes are on the crystal's structure and ground state.", "The gap in r²SCAN is typically 20 to 30% too narrow, by our tests."], "structure": {"cell": {"a": 8.363, "b": 5.38, "c": 10.792, "beta": 111.65}, "sites": [["Pb", "2a", 0.1668, 0, 0.1889], ["Pb", "2a", 0.2944, 0.5405, 0.5033], ["Ti", "2a", 0.3492, 0.5441, 0.9555], ["Se", "2a", 0.125, 0.0386, 0.8073], ["Se", "2a", 0.4902, 0.5451, 0.278], ["Cl", "2a", 0.1238, 0.0624, 0.4465], ["O", "2a", 0.0886, 0.5904, 0.2651], ["O", "2a", 0.1228, 0.7686, 0.892], ["O", "2a", 0.1689, 0.2599, 0.9312], ["O", "2a", 0.3246, 0.6095, 0.1293], ["O", "2a", 0.4169, 0.2965, 0.337], ["O", "2a", 0.4414, 0.7715, 0.3701], ["O", "2a", 0.4714, 0.8382, 0.9637], ["F", "2a", 0.3241, 0.4824, 0.7772]], "relaxed_in": "r²SCAN", "starting_structure": "a measured one from the Crystallography Open Database"}, "values": {"r²SCAN_gap_without_the_coupling_eV": 2.79, "r²SCAN_gap_with_the_coupling_eV": 2.78, "valence_top_at": "near k = (0, 0.29, 0.5)", "conduction_bottom_at": "Γ", "valence_spin_splitting_meV": 5, "conduction_spin_splitting_meV": 0, "conduction_spin_splitting_coefficient_α_eV_Å": "under 0.05"}, "measured": ["Measured: band gap 3.34 eV (monoclinic)."], "ground_state": {"method": "r²SCAN", "program": "dft", "energy_above_hull_meV_per_atom": 0, "magnetic_order": "none"}, "notes_on_the_results": {"notes": ["Without the coupling, neither edge is a threefold level that lies clear of the other bands, so no split-off energy is given.", "Spins at the valence edge: the band's two branches lie 4.8 meV apart. The edge is a valley away from the k-points at which time reversal makes them meet, so it has no linear coefficient.", "Spins at the conduction edge: the band's two branches lie within 1 meV of each other. Near Γ they have no splitting that is linear in k, or one with a coefficient under 0.05 eV Å. The fit gives about 0.029, which is too small to be resolved here."]}, "run_times": {"this_property": ["r²SCAN+SOC single point with band energies (28 atoms, 24 k-points, with a search for the band edges over many further k-points): 3.1 min on 16 vCPUs (AMD EPYC)."]}}